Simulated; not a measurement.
{"formula": "Ta2VW", "space_group": "Fm-3m", "property": "magnetic moments under pressure", "method": {"name": "r²SCAN, from cells of slightly less and more volume with the shape and atoms relaxed, at 0 K", "program": "dft", "known_error": "In our tests of r²SCAN on three strongly magnetic metals, the net moment's fall with pressure was within 12% of the measured one in two of them, but three times too small in YFe₂, and in 29 crystals whose d ln m/d ln V was 1 or more, another meta-GGA found no magnetic order in half, and typically differed by a factor of two in the rest."}, "notes": ["The values leave out spin–orbit coupling.", "The remaining notes are on the crystal's structure and ground state.", "r²SCAN can give a metal moments that are too large, or that the real one lacks, and can choose the wrong order."], "caution": "The crystal's structure or ground state is in some doubt; see the notes after the results.", "values": {"log_moment_slope_with_log_volume": 2.69, "hydrostatic_bulk_modulus_GPa": 200}, "structure": {"cell": {"a": 6.429}, "sites": [["Ta", "8c", 0.25, 0.25, 0.25], ["V", "4a", 0, 0, 0], ["W", "4b", 0.5, 0.5, 0.5]], "relaxed_in": "r²SCAN", "starting_structure": "a calculated one from the Alexandria database"}, "ground_state": {"method": "r²SCAN", "program": "dft", "energy_above_hull_meV_per_atom": 52, "magnetic_order": "antiferromagnetic"}, "notes_on_the_results": {"notes": ["With 2% less and more volume (steps of 0.02 in ln V), and the shape and atoms relaxed, in the same magnetic order, the pressure changes by +4.10 and −3.91 GPa, which is a bulk modulus of 200 GPa.", "The integral of the spin density's size, which is 0.56 μB per atom, changes by −5.83% when squeezed and by +4.91% when stretched, so d ln m/d ln V is 2.69.", "The remaining notes are on the crystal's structure and ground state.", "In its magnetic order, a distortion strains the crystal by up to 0.5%, which is averaged out in the structure that is given."]}, "run_times": {"this_property": ["r²SCAN relaxation in a fixed cell, 5 runs (8 atoms, 864 k-points, spin-polarised): from 21 s to 35 s (both of those: 2 steps) on 16 vCPUs (Intel Xeon), summing to 2.2 min."]}}